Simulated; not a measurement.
{"formula": "Cs2Pt(CO3)2", "space_group": "C2/m", "property": "effective masses", "method": {"name": "r²SCAN without spin–orbit coupling or phonons, as the bare bands' conductivity masses, averaged over each edge's carriers at 300 K", "program": "The DFT code and BoltzTraP2 26.3.1"}, "notes": ["A carrier's mass is the harmonic mean over directions.", "The distance to the next band is the least at one k-point, among the states within 0.1 eV of the edge.", "Spin–orbit coupling on its heavy atoms can change the masses markedly.", "Values are capped at 50 mₑ. A heavier mass is only rough, and the interpolation's noise can make it far too light.", "Coordinates of k are in the reciprocal axes of the conventional cell.", "The remaining notes are on the crystal's structure and ground state.", "In our tests on compounds of Rh, Ir, Pd, Pt or Au with oxygen or a halogen, the gap in r²SCAN was typically 30 to 50% narrower than HSE06's, which may itself be too wide."], "caution": "Some of these results are doubtful; see the notes after them.", "structure": {"cell": {"a": 12.711, "b": 5.085, "c": 6.764, "beta": 116.55}, "sites": [["Cs", "4i", 0.1903, 0, 0.7021], ["Pt", "2a", 0, 0, 0], ["C", "4i", 0.4996, 0, 0.7934], ["O", "4i", 0.3944, 0, 0.1602], ["O", "8j", 0.0631, 0.2834, 0.2372]], "relaxed_in": "r²SCAN", "starting_structure": "a calculated one from the Alexandria database"}, "values": {"electron_mass_mₑ": 0.97, "electron_masses_by_direction_mₑ": {"along b": 0.33, "along c": 15, "normal to the bc plane": "over 50"}, "electron_density_of_states_mass_mₑ": 5.4, "effective_density_of_conduction_states_at_300_K_per_cm3": 3.2e+20, "conduction_bottom_at": "zone-boundary point k = (0.5, 0.5, 0)", "distance_to_the_next_conduction_band_eV": 2.91, "hole_mass_mₑ": 3.3, "hole_masses_by_direction_mₑ": {"along b": 1.1, "at 5° from c": "over 50", "at 5° from the normal to the bc plane": "over 50"}, "hole_density_of_states_mass_mₑ": 12, "effective_density_of_valence_states_at_300_K_per_cm3": 9.9e+20, "valence_top_at": "zone-boundary point k = (0.5, 0.5, −0.5)", "distance_to_the_next_valence_band_eV": 0.5}, "ground_state": {"method": "r²SCAN", "program": "dft", "energy_above_hull_meV_per_atom": 22, "magnetic_order": "none"}, "notes_on_the_results": {"notes": ["Electrons, whose edge lies at the zone-boundary point k = (0.5, 0.5, 0): 0.33 mₑ along b, 14.6 along c and 6800 normal to the bc plane, with a harmonic mean of 0.97. Their density-of-states mass, with all bands and valleys, is 5.40 mₑ. At the edge's own wavevector, the next band lies 3.06 eV higher. Among the states within 0.1 eV of the edge, that vertical distance falls to about 2.91 eV.", "Holes, whose edge lies at the zone-boundary point k = (0.5, 0.5, −0.5): 1.09 mₑ along b, 190 at 5° from c and 1400 at 5° from the normal to the bc plane, with a harmonic mean of 3.26. Their density-of-states mass, with all bands and valleys, is 11.6 mₑ. At the edge's own wavevector, the next band lies 0.64 eV lower. Among the states within 0.1 eV of the edge, that vertical distance falls to about 0.50 eV.", "The gap of these bands, 1.72 eV, is well under HSE06's with spin–orbit coupling, 3.23, so their edges may be other states than the real ones, or have other shapes."], "on_the_method": {"known_error": "We have no test on bands as narrow as its holes', whose masses depend strongly on the functional, and whose real carriers often hop as small polarons."}}, "run_times": {"this_property": ["r²SCAN single point with band energies, 2 runs (11 atoms, 48 k-points): 12 s (bands at 2 k-points) and 23 s (bands at 86 k-points) on 4 vCPUs (Intel Xeon).", "r²SCAN single point with band energies, 4 runs (11 atoms, 48 k-points): from 6 s (bands at 320 k-points) to 19 s (bands at 265 k-points) on 16 vCPUs, summing to 47 s.", "BoltzTraP2, band interpolation and Boltzmann transport (11 atoms, 3 bands, 608 irreducible k-points): 7 s on 4 vCPUs (AMD EPYC).", "Together these used 15 vCPU-minutes."]}}